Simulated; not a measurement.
{"what": "The passage of one Au atom through monolayer 1H-MoS₂ with a vacancy of one Mo and all its six S neighbours.", "series": ["Metals through monolayer 1H-MoS₂ with a vacancy of one Mo and all its six S neighbours (the metal changes)", "Au through openings in monolayer 1H-MoS₂ (the opening changes)"], "method": "Plane-wave PAW DFT in our DFT code, with a smooth cutoff about 450 eV, Gaussian smearing of 0.01 eV, a dipole correction and a search for lower electronic states at each minimum and top. Structures, and every value that names no other method, are from r²SCAN+rVV10 on Γ alone, at its own lattice constant. The values of HSE06+rVV10, rev-vdW-DF2, RPBE are single points at those structures, and not their own minima or saddles. HSE06's rVV10 has our DFT code's own fitted damping. RPBE has no dispersion. Each value under energies includes the change that r²SCAN+rVV10 gave on a Γ-centred 3×3 k-mesh. The periodic cell is neutral, with one guest, and the sheet free-standing, with no substrate, metal film or field. Energies are static, with no zero-point or thermal terms, and with collinear spin and no spin–orbit coupling.", "search": "The learned potential PET-MAD-S 1.6 proposed the structures: it dropped the atom on up to ten spots of each face (or of one, where they're alike) and put it at 16 random places in the sheet, all within 3.8 Å of the defect's middle. The minima and tops given here were then relaxed in r²SCAN+rVV10, with every atom free and the cell fixed, the tops by a climbing elastic band. The atom was also dropped into the widest channel in r²SCAN+rVV10 itself. The path is the lowest over all those hops, which may be joined through copies by symmetry. Hops that looked far lower than the highest weren't climbed. No path was tried on which the atom stays behind in place of one of the sheet's, so a lower route may exist. The landings and the path were chosen on the coarser k-mesh. In choosing the deepest minimum, one more within 0.15 eV of the lowest was also compared on the finer one.", "lab_check": "The barriers are unchecked, as we found no measured one for a metal's passage through a known opening. Against related measurements, mostly on supported sheets or bulk crystals, r²SCAN+rVV10 missed two of our marks. Taking a top under the free atom's energy plus 0.3 eV as passable, it gave 4 of 5 reported outcomes (3 of them inferred with DFT's help), but not the only one that was blocked, Au at bilayer silica. For K on graphene it gave a binding 46% (0.46 eV) stronger, and a height just over 7% lower, than those on graphite, against marks of 25% and 7%. It met our marks on 6 bond lengths in graphene's holes (1.2% off on average; 4 are EXAFS fits of N-doped carbon powders) and on adatoms' sites and magnetism (5 of 6 right, but not Co's site).", "known_errors": "The search can miss a lower path or minimum. A second one, with other random starts and twice the effort, moved 5 of 58 random cases' barriers by over 0.1 eV: one down by 0.4 eV (53%), and four up by 8 to 14%. Another learned potential led DFT to a barrier over 0.1 eV lower in 2 of 27 (by 4 to 5%), and to such a deeper minimum in 1 of 28 (by 7% of its binding). Cells about twice as large moved 10 barriers by 0.05 eV on average (1.5% of their mean, but 45% of the smallest), and their binding energies by up to 7%, though the cases that depend most on the k-mesh weren't among them. In 4 cases VASP, on the same structures, differed by up to 0.02 eV in the barrier (at most 8%) and up to 0.13 eV in the binding energy (29% of that one).", "definitions": "A minimum counts if the guest has pulled none of the sheet's atoms from its place and lies within 4.6 Å of the defect's axis, or else only where no other was found. A landing is the lowest such one that an atom dropped from that side relaxed into, which can lie within the sheet, or at which the proposed paths stopped at over 2.1 Å from the middle on that side, if the way from there has the same top. A barrier is the path's top over that landing, so it leaves out the energy to get away again afterwards. The binding energy is the free atom's and the empty sheet's, less that of the deepest minimum that counts, which needn't lie on the path. A height is over the sheet's middle plane, as that lies about the atom. The solid metal is fcc Au.", "empty_sheet": {"cell": "Mo26S48", "unstrained_lattice_constant_A": 3.172, "faces_are_alike": true, "widest_straight_channel_radius_to_the_nuclei_A": 3.09, "cell_moment_muB": {"r²SCAN+rVV10": 6.0, "HSE06+rVV10": 6.0, "rev-vdW-DF2": 6.0, "RPBE": 6.0}, "highest_filled_and_lowest_empty_level_from_the_upper_vacuum_eV": {"r²SCAN+rVV10": [-5.71, -5.42], "HSE06+rVV10": [-6.04, -5.33]}, "about": "This is the lowest form that was found from starts near the plain cut. One whose atoms have hopped to other sites could be lower.", "largest_move_as_the_opening_relaxed_A": 0.31}, "free_atom_moment_muB": {"r²SCAN+rVV10": 1.0, "HSE06+rVV10": 1.0, "rev-vdW-DF2": 1.0, "RPBE": 1.0}, "outcome": "From above the atom relaxes as far as it does from below, so no barrier was found on the way in. What holds it back is the depth of its minimum. In r²SCAN+rVV10 the opening holds the atom 4.9 eV more tightly than the perfect sheet does, so getting away costs more than passing.", "energies": {"barrier_from_above_eV": {"r²SCAN+rVV10": 0.0}, "binding_energy_eV": {"r²SCAN+rVV10": 5.97, "HSE06+rVV10": 5.62, "rev-vdW-DF2": 5.83, "RPBE": 4.85}, "deepest_minimum_over_the_solid_metal_eV": {"r²SCAN+rVV10": -2.16}, "deepest_minimum_over_an_adatom_on_the_perfect_sheet_eV": {"r²SCAN+rVV10": -4.93, "HSE06+rVV10": -4.82, "rev-vdW-DF2": -4.93, "RPBE": -4.52}}, "agreement": {"binding_energy": "The 4 functionals span 1.12 eV (19% of r²SCAN+rVV10's value), and agree on the sign."}, "landing_from_above": {"height_A": 0.01, "nearest_neighbours_A": {"Mo": [2.94, 2.94, 2.98, 2.98, 3.0, 3.0]}, "guest_hirshfeld_moment_muB": 0.06, "guest_bader_charge_e": -0.79, "largest_move_of_a_sheet_atom_A": 0.2, "cell_moment_muB": {"r²SCAN+rVV10": 1.0, "HSE06+rVV10": 1.0, "rev-vdW-DF2": 1.0, "RPBE": 1.0}, "highest_filled_and_lowest_empty_level_from_the_upper_vacuum_eV": {"r²SCAN+rVV10": [-5.82, -5.58], "HSE06+rVV10": [-5.98, -5.51]}}, "structures": {"about": "Cartesian positions in Å, from r²SCAN+rVV10, of the guest and of 24 of the sheet's atoms about its way.", "cell": [[14.276, 8.242, 0.0], [-14.276, 8.242, 0.0], [0.0, 0.0, 17.0]], "empty": ["Mo 3.09 -0.19 0.00", "S 4.68 -0.92 1.57", "S 4.68 -0.92 -1.57", "S -2.93 1.67 1.52", "S -2.93 1.67 -1.52", "Mo -1.41 2.75 0.00", "S -1.55 4.52 1.56", "S -1.55 4.52 -1.56", "Mo 1.41 2.75 0.00", "S 2.93 1.67 1.52", "S 2.93 1.67 -1.52", "S 1.55 4.52 1.56", "S 1.55 4.52 -1.56", "Mo -1.73 -2.60 0.00", "S 0.00 -3.36 1.51", "S 0.00 -3.36 -1.51", "Mo 1.73 -2.60 0.00", "S 3.16 -3.60 1.57", "S 3.16 -3.60 -1.57", "S -3.16 -3.60 1.57", "S -3.16 -3.60 -1.57", "S -4.68 -0.92 1.57", "S -4.68 -0.92 -1.56", "Mo -3.09 -0.19 0.00"], "landing_from_above": ["Au 0.00 -0.04 0.01", "Mo 2.98 -0.04 0.00", "S 4.62 -0.87 1.54", "S 4.62 -0.87 -1.54", "S -3.02 1.73 1.56", "S -3.02 1.73 -1.56", "Mo -1.47 2.58 0.00", "S -1.55 4.43 1.53", "S -1.55 4.43 -1.53", "Mo 1.47 2.58 0.00", "S 3.02 1.73 1.56", "S 3.02 1.73 -1.56", "S 1.55 4.43 1.53", "S 1.55 4.43 -1.53", "Mo -1.54 -2.54 0.00", "S 0.00 -3.48 1.53", "S 0.00 -3.48 -1.54", "Mo 1.54 -2.54 0.00", "S 3.07 -3.55 1.54", "S 3.07 -3.55 -1.54", "S -3.07 -3.55 1.54", "S -3.07 -3.55 -1.54", "S -4.62 -0.87 1.54", "S -4.62 -0.87 -1.54", "Mo -2.98 -0.04 0.00"]}, "run_times": ["relaxation with r²SCAN+rVV10 in our DFT code (3 atoms): 6 s on 8 vCPUs (AMD EPYC).", "starting structures, relaxed by the learned potential PET-MAD-S 1.6 (74 atoms): 49 s on 4 vCPUs (AMD EPYC).", "r²SCAN+rVV10 relaxations in our DFT code, with searches for lower electronic states, 22 runs (74 to 75 atoms): 299 to 2,256 s each on 16 vCPUs (AMD EPYC, Intel Xeon).", "a search for resting places and paths, by the learned potential PET-MAD-S 1.6 (75 atoms): 197 s on 8 vCPUs (AMD EPYC).", "single points in our DFT code, with searches for lower electronic states, by r²SCAN+rVV10, rev-vdW-DF2, RPBE, 4 runs (1 to 75 atoms): 32 to 3,102 s each on 16 vCPUs (AMD EPYC, AMD EPYC 9755).", "HSE06+rVV10 single point in our DFT code, started from r²SCAN+rVV10's, with searches for lower electronic states, 3 runs (1 to 75 atoms): 14 to 161 s each on one H200.", "r²SCAN+rVV10 relaxation of the solid metal in our DFT code (1 atoms): 7 s on 8 vCPUs (AMD EPYC)."]}